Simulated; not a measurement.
{"formula": "AgIn6Sn3", "space_group": "P2_1/m", "property": "plasma frequency and Fermi velocity", "method": {"name": "r²SCAN", "program": "The DFT code and BoltzTraP2 26.3.1", "known_error": "In our tests on 28 metals, its plasma frequencies missed the measured ones by 13% in the median and were mostly too high, most of all in the magnets Fe and FeSn, at 1.7 and 2.6 times the measured."}, "notes": ["BoltzTraP2 interpolated the bands from 6162 irreducible k-points. The sums over the Fermi surface are at 300 K, without spin–orbit coupling. The plasma frequency is Drude's, unscreened. All electrons are taken to have one mean free path λ, which isn't calculated. Correlations that make electrons heavier are left out.", "The remaining notes are on the crystal's structure and ground state.", "r²SCAN puts grey tin, the reference for Sn, about 0.1 eV per atom too far below white tin, the metal (against the real difference in Mehl et al., arXiv:2010.07168). So a metal's formation energy can be about 0.1 eV too high for each Sn atom, as our fit to measured intermetallics also finds, with a wide scatter. That changes its energy above the hull only where elemental Sn is a competing phase."], "caution": "The crystal's structure or ground state is in some doubt; see the notes after the results.", "structure": {"cell": {"a": 10.498, "b": 4.365, "c": 12.446, "beta": 111.99}, "sites": [["Ag", "2e", 0.2211, 0.25, 0.088], ["In", "2e", -0.0114, 0.25, 0.583], ["In", "2e", 0.3749, 0.25, 0.4162], ["In", "2e", 0.4939, 0.25, 0.0945], ["In", "2e", 0.6045, 0.25, 0.7573], ["In", "2e", 0.7799, 0.25, 0.082], ["In", "2e", 0.9595, 0.25, 0.8953], ["Sn", "2e", 0.0734, 0.25, 0.2762], ["Sn", "2e", 0.2954, 0.25, 0.7413], ["Sn", "2e", 0.6734, 0.25, 0.4182]], "relaxed_in": "r²SCAN", "starting_structure": "a calculated one from the Alexandria database"}, "values": {"plasma_frequency_eV": 5.18, "rms_fermi_velocity_1e5_m_per_s": 8.22, "resistivity_times_mean_free_path_1e-16_ohm_m2": 16.4, "lowest_plasma_frequency_eV": 4.73, "highest_plasma_frequency_eV": 5.77, "resistivity_times_mean_free_path_along_best_axis_1e-16_ohm_m2": 13.8, "resistivity_times_mean_free_path_along_worst_axis_1e-16_ohm_m2": 19.0}, "ground_state": {"method": "r²SCAN", "program": "dft", "energy_above_hull_meV_per_atom": 78, "magnetic_order": "none"}, "notes_on_the_results": {"notes": ["The plasma frequency is 5.77 eV along b, 4.99 at 19° from the normal to the ab plane and 4.73 at 19° from a, with a root mean square of 5.18. On their own k-mesh, these sums have 0.40 states per eV and atom at the Fermi level.", "The resistivity times λ is 13.8 × 10⁻¹⁶ Ω m² along b, 17.4 along [101] and 19.0 at 12° from [10−1], with a harmonic mean of 16.4.", "The remaining notes are on the crystal's structure and ground state.", "The crystal's relaxation moved far from the starting structure."]}, "run_times": {"this_property": ["r²SCAN single point with band energies, 19 runs (20 atoms, 90 k-points): from 36 s (bands at 320 k-points) to 3.6 min (bands at 880 k-points) on 16 vCPUs, summing to 30 min.", "BoltzTraP2, band interpolation and Boltzmann transport, 5 runs (20 atoms, 15 bands): from 5 s (46 irreducible k-points) to 32 s (2,156 irreducible k-points) on 4 vCPUs (AMD EPYC), summing to 72 s.", "BoltzTraP2, band interpolation and Boltzmann transport (20 atoms, 15 bands, 6,162 irreducible k-points): 99 s on 32 vCPUs (AMD EPYC).", "Together these used 8.9 vCPU-hours."]}}